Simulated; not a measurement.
{"formula": "Cs3Ag2PdBr9", "space_group": "P-3m1", "property": "optical response and colour of a metal", "method": {"name": "r²SCAN+rVV10", "program": "dft", "known_error": "In our tests on 21 metals, its reflectance near 633 nm missed the measured one by 4 percentage points in the median, but by 19 to 28 in copper, TiN and AuAl₂, and in an earlier test by 38 in VN."}, "notes": ["The spectrum is that of independent particles, without local fields or spin–orbit coupling. The free electrons' damping isn't calculated, but taken as 0.1 eV. The transitions between bands are smeared by 0.1 eV, and their lifetimes, which would smooth peaks and dips, are left out.", "A reflectance is a flat surface's at normal incidence, and the colour is that of its mirror reflection in daylight. They and ε are means over polarisations. The film is free-standing and has that mean ε, and the sunlight is AM1.5G. The sphere is far smaller than the wavelength, and a value for a range is a mean over photon energy. The dip is the lowest clear local minimum from 390 to 750 nm, and its place is only rough.", "The lowest plasmon is taken as the first energy at which ε₁ rises through zero with an ε₂ under 2, or under 5 if that zero is sharp. The strongest peak of energy loss can lie far higher."], "caution": "The crystal's structure or ground state is in some doubt; see the notes after the results.", "structure": {"cell": {"a": 7.558, "c": 9.212}, "sites": [["Cs", "1a", 0, 0, 0], ["Cs", "2d", "1/3", "2/3", 0.3276], ["Ag", "2d", "1/3", "2/3", 0.8289], ["Pd", "1b", 0, 0, 0.5], ["Br", "3e", 0.5, 0, 0], ["Br", "6i", 0.1604, 0.8396, 0.6594]], "relaxed_in": "r²SCAN+rVV10", "starting_structure": "a calculated one from the Alexandria database"}, "values": {"unscreened_plasma_energy_of_free_electrons_eV": 1.62, "polarisation_of_plasmon_and_onset": "none, as they are those of the mean ε", "lowest_plasmon_eV": 2.25, "interband_onset_eV": null, "width_of_clear_window_above_plasmon_eV": 0.0, "reflectance_percent": {"450 nm": 8, "550 nm": 18, "633 nm": 38, "650 nm": 38}, "permittivity_at_633_nm": {"ε1": -1.5, "ε2": 3.1}, "dip_in_reflectance": {"wavelength_nm": 400, "reflectance_percent": 2}, "interband_ε2": {"0.5 eV": 22, "0.75 eV": 22, "1 eV": 13, "1.25 eV": 8.1, "1.5 eV": 5.6, "2 eV": 2.7, "3 eV": 0.73, "5 eV": 1.3}, "plasmonic_quality_−ε1/ε2_at_633_nm": 0.47, "colour_CIELAB": {"L*": 54, "a*": 16, "b*": 34, "C*": 38}, "sunlight_absorbed_by_an_opaque_piece_percent": 65, "daylight_through_a_10_nm_film_percent": 81, "width_of_hyperbolic_range_eV": 0.0, "absorption_of_a_small_sphere_in_water_um2_per_um3": {"400 to 700 nm": 25, "700 to 1350 nm": 20}, "mean_interband_ε2_from_800_to_2500_nm": 14}, "ground_state": {"method": "r²SCAN+rVV10", "program": "dft", "energy_above_hull_meV_per_atom": 9, "magnetic_order": "none"}, "notes_on_the_results": {"notes": ["The mean ε₁ first rises through zero at 0.33 eV, but with an ε₂ of 24 that is too damped to count as a plasmon. The lowest zero that is sharp, or has little loss, is the plasmon at 2.25 eV. By axis, the lowest plasmons are: 2.20 eV (a zero at 0.33 eV is too damped) across c and 2.53 eV (a zero at 0.34 eV is too damped) along c.", "Up to 8 eV, the mean ε₂ of the transitions between bands has local peaks of 21 at 0.6 eV and 1.3 at 4.9 eV. It is already over 1 at 0.3 eV, the lowest energy that is looked at, so no onset is given. But it falls under 1 higher up. Counting only energies below 5 eV, it stays there longest from 2.88 eV, and that stretch ends at 4.21 eV. It is over 1 at the plasmon, so no clear window, in which it would stay under 1, opens there.", "At 633 nm, by axis, ε is −1.1 + 2.9i across c and −2.2 + 3.5i along c. Depending on the polarisation, it reflects 34% across c and 45% along c, a contrast of 11 points.", "Between 0.5 and 5 eV, a small sphere of it in water absorbs with its most prominent peak at 2.00 eV, where its cross-section for each volume is 46 μm² per μm³ and ε is −2.1 + 3.0i for the polarisation that absorbs most. The sphere's plasmon needs ε₁ near −3.5 and a small ε₂.", "From 2.20 eV to 2.53 eV, ε₁ is negative for one polarisation and positive for another, and that is the widest of several such stretches. But to count as hyperbolic it has to be larger in size than ε₂ in both, and no such range is 0.05 eV wide. Within that stretch it comes nearest at 2.27 eV, where ε is 0.41 + 1.5i across c and −0.49 + 2.0i along c.", "The remaining notes are on the crystal's structure and ground state.", "In our runs, under 1% of the halogen-rich crystals that began from a measured structure were metals without moments. So the real crystal may distort, split its valences or take moments, and have a gap, though HSE06 seldom opened one in such a metal's own structure."]}, "run_times": {"this_property": ["r²SCAN+rVV10 single point with independent-particle optics (15 atoms, 144 k-points, 202 bands, k·p interpolation between the k-points): 70 s on 16 vCPUs (Intel Xeon)."]}}